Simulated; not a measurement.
{"formula": "CaSb2O6", "space_group": "P-31m", "property": "electronic permittivity and Born charges", "method": {"name": "HSE06 perturbation theory, with the ions held, on the structure from r²SCAN", "program": "dft", "known_error": "In our tests of HSE06 on 19 crystals without moments, the electronic permittivity was typically 2% from the measured one, and at worst 35% too low."}, "notes": ["The indices and the reflectance, at normal incidence, hold well below the gap and above the vibrations, and the polarisability is by Clausius and Mossotti's relation. A single permittivity is a mean over directions, and the single index and the reflectance follow from the mean electronic permittivity. The principal indices are listed lowest first, and the birefringence is their spread.", "Tensors have x along a and y in the plane of a and b, and a Born tensor is that of the atom at its site's listed position, with a row for each direction of the field.", "The structure's stability wasn't tested in HSE06.", "The values leave out spin–orbit coupling.", "The remaining notes are on the crystal's structure and ground state.", "The gap in r²SCAN is typically 20 to 30% too narrow, by our tests."], "structure": {"cell": {"a": 5.257, "c": 5.031}, "sites": [["Ca", "1a", 0, 0, 0], ["Sb", "2d", "1/3", "2/3", 0.5], ["O", "6k", 0.3682, 0, 0.2832]], "relaxed_in": "r²SCAN", "starting_structure": "a measured one from the Crystallography Open Database"}, "values": {"electronic_permittivity": 3.25, "refractive_index": 1.8, "principal_refractive_indices": [1.682, 1.859, 1.859], "birefringence": 0.177, "reflectance_below_the_gap": 0.082, "electronic_polarisability_Å3_per_formula_unit": 12.3, "electronic_permittivity_tensor": [[3.45, 0, 0], [0, 3.45, 0], [0, 0, 2.83]], "born_charges_e": [{"site": "Ca", "mean": 2.61, "tensor": [[2.44, 0, 0], [0, 2.44, 0], [0, 0, 2.95]]}, {"site": "Sb", "mean": 4.36, "tensor": [[5.03, 0, 0], [0, 5.03, 0], [0, 0, 3.01]]}, {"site": "O", "mean": -1.89, "tensor": [[-1.67, 0, -0.35], [0, -2.49, 0], [-0.44, 0, -1.5]]}]}, "ground_state": {"method": "r²SCAN", "program": "dft", "energy_above_hull_meV_per_atom": 0, "magnetic_order": "none"}, "run_times": {"this_property": ["HSE06 single point (9 atoms, 3×3×3 k-mesh): 6 s on 16 vCPUs (AMD EPYC).", "HSE06 DFPT permittivity and Born charges with their ground state (9 atoms, 3×3×3 k-mesh, 4×4×4 k-mesh for the field's response in a reduced basis, 3×3×3 k-mesh for the exact exchange in that response): 7.1 min on 16 vCPUs (AMD EPYC).", "Together these used 1.9 vCPU-hours."]}}